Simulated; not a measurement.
{"series": "Sr through openings in monolayer 1H-MoS₂", "what_changes": "the opening", "about": "These values are gathered from the members' own records, and the series may have further members that aren't given here. A pair of members is compared in the methods that have both. The methods disagree on it if two put it in opposite orders, each by more than any stated margin, and it's otherwise too close to tell if one is within that margin. Signs are counted likewise. A percentage is null where the mean size is within the margin. Agreement between methods doesn't show that they're right.", "quantities": [{"quantity": "the barrier for one neutral atom to pass through, from where it lands on the upper face (0 where it falls into the opening; a low one can hide a deep trap, as it leaves out the energy to get away), in eV", "methods_and_checks": ["Plane-wave PAW DFT in our DFT code, on a neutral, free-standing sheet. r²SCAN+rVV10 (in TaS₂ and NbS₂, rev-vdW-DF2) relaxed the minima and paths, which the learned potential PET-MAD-S 1.6 proposed, and the other functionals are single points at its structures. The barriers are unchecked, as we found no measured one for a metal's passage through a known opening. Against related measurements, mostly on supported sheets or bulk crystals, r²SCAN+rVV10 missed two of our marks. Taking a top under the free atom's energy plus 0.3 eV as passable, it gave 4 of 5 reported outcomes (3 of them inferred with DFT's help), but not the only one that was blocked, Au at bilayer silica. For K on graphene it gave a binding 46% (0.46 eV) stronger, and a height just over 7% lower, than those on graphite, against marks of 25% and 7%. It met our marks on 6 bond lengths in graphene's holes (1.2% off on average; 4 are EXAFS fits of N-doped carbon powders) and on adatoms' sites and magnetism (5 of 6 right, but not Co's site). The search can miss a lower path or minimum. A second one, with other random starts and twice the effort, moved 5 of 58 random cases' barriers by over 0.1 eV: one down by 0.4 eV (53%), and four up by 8 to 14%. Another learned potential led DFT to a barrier over 0.1 eV lower in 2 of 27 (by 4 to 5%), and to such a deeper minimum in 1 of 28 (by 7% of its binding). Cells about twice as large moved 10 barriers by 0.05 eV on average (1.5% of their mean, but 45% of the smallest), and their binding energies by up to 7%, though the cases that depend most on the k-mesh weren't among them. In 4 cases VASP, on the same structures, differed by up to 0.02 eV in the barrier (at most 8%) and up to 0.13 eV in the binding energy (29% of that one)."], "members": [{"member": "Nb in place of one Mo", "r²SCAN+rVV10": 9.57, "HSE06+rVV10": 9.09, "rev-vdW-DF2": 9.21, "RPBE": 9.62}, {"member": "O in place of both S atoms of one column", "note": "In r²SCAN+rVV10 the cell's moment is 2 μB at the upper landing and 0 at the top, so the barrier assumes that the spin changes freely on the way. The finer k-mesh moved r²SCAN+rVV10's binding energy from 2.96 to 2.68 eV, so it probably depends on the cell's size too. On that mesh the guest leaves a band partly filled, which at this coverage costs an energy that a lone atom wouldn't pay. The finer k-mesh moved r²SCAN+rVV10's barrier from 7.61 to 7.36 eV, so it probably depends on the cell's size too. On that mesh the guest leaves a band partly filled, which at this coverage costs an energy that a lone atom wouldn't pay.", "r²SCAN+rVV10": 7.36, "HSE06+rVV10": 6.67, "rev-vdW-DF2": 6.96, "RPBE": 7.32}, {"member": "O in place of one S of the upper face", "note": "In r²SCAN+rVV10 the cell's moment is 2 μB at the upper landing and 0 at the top, so the barrier assumes that the spin changes freely on the way. The finer k-mesh moved r²SCAN+rVV10's binding energy from 3.05 to 2.78 eV, so it probably depends on the cell's size too. On that mesh the guest leaves a band partly filled, which at this coverage costs an energy that a lone atom wouldn't pay.", "r²SCAN+rVV10": 8.17, "HSE06+rVV10": 7.56, "rev-vdW-DF2": 7.72, "RPBE": 8.04}, {"member": "Re in place of one Mo", "r²SCAN+rVV10": 7.76, "HSE06+rVV10": 7.32, "rev-vdW-DF2": 7.44, "RPBE": 7.85}, {"member": "a 21.8° tilt boundary of pentagons and heptagons, with Mo–Mo bonds", "note": "In r²SCAN+rVV10 the cell's moment is 0 μB at the upper landing and 2 at the top, so the barrier assumes that the spin changes freely on the way.", "r²SCAN+rVV10": 7.17, "HSE06+rVV10": 6.91, "rev-vdW-DF2": 6.69, "RPBE": 7.14}, {"member": "a 21.8° tilt boundary of pentagons and heptagons, with S–S bonds", "r²SCAN+rVV10": 4.75, "HSE06+rVV10": 4.44, "rev-vdW-DF2": 4.51, "RPBE": 4.91}, {"member": "no defect", "note": "In r²SCAN+rVV10 the cell's moment is 2 μB at the upper landing and 0 at the top, so the barrier assumes that the spin changes freely on the way.", "r²SCAN+rVV10": 7.85, "HSE06+rVV10": 8.45, "rev-vdW-DF2": 7.44, "RPBE": 6.94}, {"member": "one Mo vacancy", "note": "In r²SCAN+rVV10 the opening holds the atom 3.7 eV more tightly than the perfect sheet does, so getting away costs more than passing.", "r²SCAN+rVV10": 1.13, "HSE06+rVV10": 0.88, "rev-vdW-DF2": 1.0, "RPBE": 1.1}, {"member": "one S vacancy in the upper face", "note": "In r²SCAN+rVV10 the cell's moment is 2 μB at the upper landing and 0 at the top, so the barrier assumes that the spin changes freely on the way. One end of the highest band was in another electronic state than its minimum, and 0.11 eV from it.", "r²SCAN+rVV10": 9.23, "HSE06+rVV10": 8.75, "rev-vdW-DF2": 8.75, "RPBE": 9.12}, {"member": "two S vacancies, one in each face and as close as they can be", "r²SCAN+rVV10": 6.99, "HSE06+rVV10": 6.26, "rev-vdW-DF2": 6.93, "RPBE": 7.37}, {"member": "two neighbouring S vacancies in the upper face", "r²SCAN+rVV10": 7.95, "HSE06+rVV10": 7.68, "rev-vdW-DF2": 7.84, "RPBE": 8.1}, {"member": "a vacancy of one Mo and three of its S neighbours (cut from the upper face)", "note": "In r²SCAN+rVV10 the opening holds the atom 2.7 eV more tightly than the perfect sheet does, so getting away costs more than passing.", "r²SCAN+rVV10": 2.11, "HSE06+rVV10": 1.72, "rev-vdW-DF2": 2.04, "RPBE": 2.14}, {"member": "two neighbouring empty S columns", "note": "In r²SCAN+rVV10 the cell's moment is 0 μB at the upper landing and 2 at the top, so the barrier assumes that the spin changes freely on the way.", "r²SCAN+rVV10": 4.69, "HSE06+rVV10": 4.22, "rev-vdW-DF2": 4.8, "RPBE": 5.1}, {"member": "three empty S columns about one ring", "r²SCAN+rVV10": 4.69, "HSE06+rVV10": 4.17, "rev-vdW-DF2": 4.7, "RPBE": 5.12}, {"member": "a vacancy of one Mo and all its six S neighbours", "note": "In r²SCAN+rVV10 the opening holds the atom 3.9 eV more tightly than the perfect sheet does, so getting away costs more than passing. ", "r²SCAN+rVV10": 1.35, "HSE06+rVV10": 1.09, "rev-vdW-DF2": 1.02, "RPBE": 1.31}], "agreement": {"margin": 0.1, "all methods": {"on_each_member's_sign": {"agree": 15, "disagree": 0}, "on_each_pair's_order": {"agree": 91, "disagree": 11, "too_close_to_tell": 3}}, "HSE06+rVV10 against r²SCAN+rVV10": {"on_each_member's_sign": {"agree": 15, "disagree": 0}, "on_each_pair's_order": {"agree": 97, "disagree": 3, "too_close_to_tell": 5}, "mean_difference": -0.371, "mean_absolute_difference_as_percent_of_the_mean_size": 7.4, "mean_absolute_difference_in_changes_between_members_as_percent_of_their_mean_size": 9.5}, "rev-vdW-DF2 against r²SCAN+rVV10": {"on_each_member's_sign": {"agree": 15, "disagree": 0}, "on_each_pair's_order": {"agree": 96, "too_close_to_tell": 7}, "mean_difference": -0.248, "mean_absolute_difference_as_percent_of_the_mean_size": 4.4, "mean_absolute_difference_in_changes_between_members_as_percent_of_their_mean_size": 7.1}, "RPBE against r²SCAN+rVV10": {"on_each_member's_sign": {"agree": 15, "disagree": 0}, "on_each_pair's_order": {"agree": 94, "disagree": 4, "too_close_to_tell": 7}, "mean_difference": 0.0273, "mean_absolute_difference_as_percent_of_the_mean_size": 3.3, "mean_absolute_difference_in_changes_between_members_as_percent_of_their_mean_size": 10.1}}}, {"quantity": "the atom's binding energy in the deepest minimum that was found at the opening with the sheet's atoms in their places, from the free atom (positive where it binds), in eV", "methods_and_checks": ["Plane-wave PAW DFT in our DFT code, on a neutral, free-standing sheet. r²SCAN+rVV10 (in TaS₂ and NbS₂, rev-vdW-DF2) relaxed the minima and paths, which the learned potential PET-MAD-S 1.6 proposed, and the other functionals are single points at its structures. The barriers are unchecked, as we found no measured one for a metal's passage through a known opening. Against related measurements, mostly on supported sheets or bulk crystals, r²SCAN+rVV10 missed two of our marks. Taking a top under the free atom's energy plus 0.3 eV as passable, it gave 4 of 5 reported outcomes (3 of them inferred with DFT's help), but not the only one that was blocked, Au at bilayer silica. For K on graphene it gave a binding 46% (0.46 eV) stronger, and a height just over 7% lower, than those on graphite, against marks of 25% and 7%. It met our marks on 6 bond lengths in graphene's holes (1.2% off on average; 4 are EXAFS fits of N-doped carbon powders) and on adatoms' sites and magnetism (5 of 6 right, but not Co's site). The search can miss a lower path or minimum. A second one, with other random starts and twice the effort, moved 5 of 58 random cases' barriers by over 0.1 eV: one down by 0.4 eV (53%), and four up by 8 to 14%. Another learned potential led DFT to a barrier over 0.1 eV lower in 2 of 27 (by 4 to 5%), and to such a deeper minimum in 1 of 28 (by 7% of its binding). Cells about twice as large moved 10 barriers by 0.05 eV on average (1.5% of their mean, but 45% of the smallest), and their binding energies by up to 7%, though the cases that depend most on the k-mesh weren't among them. In 4 cases VASP, on the same structures, differed by up to 0.02 eV in the barrier (at most 8%) and up to 0.13 eV in the binding energy (29% of that one)."], "members": [{"member": "Nb in place of one Mo", "r²SCAN+rVV10": 3.67, "HSE06+rVV10": 3.64, "rev-vdW-DF2": 3.09, "RPBE": 2.5}, {"member": "O in place of both S atoms of one column", "note": "The finer k-mesh moved r²SCAN+rVV10's binding energy from 2.96 to 2.68 eV, so it probably depends on the cell's size too. On that mesh the guest leaves a band partly filled, which at this coverage costs an energy that a lone atom wouldn't pay. The finer k-mesh moved r²SCAN+rVV10's barrier from 7.61 to 7.36 eV, so it probably depends on the cell's size too. On that mesh the guest leaves a band partly filled, which at this coverage costs an energy that a lone atom wouldn't pay.", "r²SCAN+rVV10": 2.68, "HSE06+rVV10": 2.57, "rev-vdW-DF2": 1.98, "RPBE": 1.26}, {"member": "O in place of one S of the upper face", "note": "The finer k-mesh moved r²SCAN+rVV10's binding energy from 3.05 to 2.78 eV, so it probably depends on the cell's size too. On that mesh the guest leaves a band partly filled, which at this coverage costs an energy that a lone atom wouldn't pay.", "r²SCAN+rVV10": 2.78, "HSE06+rVV10": 2.65, "rev-vdW-DF2": 2.07, "RPBE": 1.33}, {"member": "Re in place of one Mo", "r²SCAN+rVV10": 2.14, "HSE06+rVV10": 2.14, "rev-vdW-DF2": 1.59, "RPBE": 1.0}, {"member": "a 21.8° tilt boundary of pentagons and heptagons, with Mo–Mo bonds", "r²SCAN+rVV10": 5.04, "HSE06+rVV10": 5.14, "rev-vdW-DF2": 4.28, "RPBE": 3.67}, {"member": "a 21.8° tilt boundary of pentagons and heptagons, with S–S bonds", "r²SCAN+rVV10": 4.4, "HSE06+rVV10": 4.3, "rev-vdW-DF2": 3.77, "RPBE": 3.07}, {"member": "no defect", "r²SCAN+rVV10": 1.76, "HSE06+rVV10": 1.58, "rev-vdW-DF2": 1.3, "RPBE": 0.7}, {"member": "one Mo vacancy", "r²SCAN+rVV10": 5.44, "HSE06+rVV10": 5.58, "rev-vdW-DF2": 4.66, "RPBE": 4.1}, {"member": "one S vacancy in the upper face", "note": "One end of the highest band was in another electronic state than its minimum, and 0.11 eV from it.", "r²SCAN+rVV10": 4.43, "HSE06+rVV10": 4.48, "rev-vdW-DF2": 3.69, "RPBE": 3.12}, {"member": "two S vacancies, one in each face and as close as they can be", "r²SCAN+rVV10": 4.09, "HSE06+rVV10": 4.09, "rev-vdW-DF2": 3.5, "RPBE": 2.89}, {"member": "two neighbouring S vacancies in the upper face", "r²SCAN+rVV10": 4.39, "HSE06+rVV10": 4.38, "rev-vdW-DF2": 3.81, "RPBE": 3.24}, {"member": "a vacancy of one Mo and three of its S neighbours (cut from the upper face)", "r²SCAN+rVV10": 4.49, "HSE06+rVV10": 4.37, "RPBE": 3.36}, {"member": "two neighbouring empty S columns", "note": "In r²SCAN+rVV10 a minimum with an atom of the sheet out of its place lies 0.36 eV deeper.", "r²SCAN+rVV10": 4.63, "HSE06+rVV10": 4.6, "rev-vdW-DF2": 3.89, "RPBE": 3.33}, {"member": "three empty S columns about one ring", "note": "In r²SCAN+rVV10 a minimum with an atom of the sheet out of its place lies 0.59 eV deeper.", "r²SCAN+rVV10": 5.0, "HSE06+rVV10": 4.75, "rev-vdW-DF2": 4.59, "RPBE": 3.99}, {"member": "a vacancy of one Mo and all its six S neighbours", "r²SCAN+rVV10": 5.69, "HSE06+rVV10": 5.5, "rev-vdW-DF2": 5.18, "RPBE": 4.61}]}]}